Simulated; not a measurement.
{"formula": "LaThN2I", "space_group": "P2_1/m", "property": "orbital make-up of the electronic states", "method": {"name": "r²SCAN+rVV10, with Löwdin's projections of the states", "program": "our DFT code", "known_error": "In our tests on 61 crystals, our DFT code and VASP agreed within 0.05 eV on a centre and 1 point on a share nine times in ten, but another choice of orbitals often changes a share by 10 to 60% of itself, and typically moves a centre by 0.1 eV, or by 0.3 for an early metal's d and 0.7 for a metal's p."}, "notes": ["Our DFT code projects the states on free atoms' orbitals, made orthogonal by Löwdin's method, and our own script averages over energy, so counts and shares are approximate.", "A shell's centre is the mean energy of the middle 80% of its filled states, over all its element's atoms, and its marks are the means around their 10% and 90% points. Its count includes its share of the bonds, so a formally empty shell has one too.", "What a shell has below the lowest energy that is counted, as in the 2s bands of N, O and F, is left out, so its count can be short.", "Energies are from the valence-band top, and states are counted down to −12 eV. A shell may have gaps between its marks, so its centre is a mean and needn't be a level. Weight in a distant band can pull a mark far out, and the centre too.", "The shares of the highest filled and the lowest empty state are means over any states that are degenerate with them. Those within 0.3 eV can differ, since a flatter band nearby can outweigh that state.", "In reality the 5f states of Th are much changed by spin–orbit coupling and by correlation, which are left out, so their figures are only a rough guide.", "The rest of the states lies in shells that aren't named, such as most elements' outer s, or in no orbital, as between the atoms. Most metals' empty p shells aren't projected on, so their neighbours' counts and shares take in part of that weight.", "The d shells of La and Th are wide enough to take in part of the neighbours' states, so their weight in the filled states can be too high.", "The f shell of La is empty in the free atom, so its count is mixed in from other states, and its weight in the filled states depends much on the projection.", "The f shell of Th is empty in the free atom, so its count is mixed in from other states, and its weight in the filled states depends much on the projection.", "These states are calculated without spin–orbit coupling, which would split I 5p, Th 5f and Th 6d.", "The remaining notes are on the crystal's structure and ground state.", "The gap in r²SCAN+rVV10 is typically 20 to 30% too narrow, by our tests."], "caution": "The crystal's structure or ground state is in some doubt; see the notes after the results.", "structure": {"cell": {"a": 7.46, "b": 4.282, "c": 8.322, "beta": 105.96}, "sites": [["La", "2e", 0.1529, 0.25, 0.4177], ["Th", "2e", 0.1426, 0.25, 0.9066], ["N", "2e", 0.9845, 0.25, 0.112], ["N", "2e", 0.9955, 0.25, 0.633], ["I", "2e", 0.5429, 0.25, 0.2542]], "relaxed_in": "r²SCAN+rVV10", "starting_structure": "a calculated one from the Alexandria database"}, "values": {"filled_shells": {"La 5d": {"electrons_per_atom": 1.6, "centre_eV": -2.14, "lower_mark_eV": -7.8, "upper_mark_eV": -1.0}, "La 4f": {"electrons_per_atom": 0.2, "centre_eV": -1.16, "lower_mark_eV": -5.0, "upper_mark_eV": -0.2}, "Th 6d": {"electrons_per_atom": 2.0, "centre_eV": -2.55, "lower_mark_eV": -8.2, "upper_mark_eV": -1.1}, "Th 5f": {"electrons_per_atom": 0.7, "centre_eV": -1.24, "lower_mark_eV": -4.9, "upper_mark_eV": -0.3}, "N 2p": {"electrons_per_atom": 3.8, "centre_eV": -1.45, "lower_mark_eV": -2.5, "upper_mark_eV": -0.4}, "I 5p": {"electrons_per_atom": 5.3, "centre_eV": -3.4, "lower_mark_eV": -4.1, "upper_mark_eV": -2.1}}, "shares_within_0.3_eV_of_the_valence_band_top_percent": {"N 2p": 74, "Th 5f": 11, "La 4f": 5, "Th 6d": 3, "La 5d": 2, "I 5p": 1, "the rest": 5}, "shares_within_0.3_eV_of_the_conduction_band_bottom_percent": {"La 5d": 25, "Th 6d": 22, "Th 5f": 14, "N 2p": 6, "La 4f": 5, "I 5p": 1, "the rest": 28}, "shares_of_the_highest_filled_state_percent": {"N 2p": 74, "Th 5f": 10, "La 4f": 5, "Th 6d": 3, "La 5d": 2, "I 5p": 1, "the rest": 4}, "shares_of_the_lowest_empty_state_percent": {"La 5d": 24, "Th 6d": 24, "Th 5f": 21, "N 2p": 7, "La 4f": 3, "the rest": 23}}, "ground_state": {"method": "r²SCAN+rVV10", "program": "our DFT code", "energy_above_hull_meV_per_atom": 10, "magnetic_order": "none"}, "notes_on_the_results": {"notes": ["r²SCAN puts the empty f levels of La and Th too low, so their share of the lowest empty states can be too high.", "The remaining notes are on the crystal's structure and ground state.", "The crystal lies 10 meV per atom above another structure of this formula, one from our own calculations in space group I4mm."]}, "run_times": {"this_property": ["Our DFT code, r²SCAN+rVV10 single point with density of states (10 atoms, 72 k-points, 728-point k-mesh for the density of states): 34 s on 16 vCPUs (Intel Xeon)."]}}